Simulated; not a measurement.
{"formula": "SrCaMg2Sn2", "space_group": "P-3m1", "property": "Bader charges", "method": {"name": "r²SCAN, with Bader's analysis of the density", "program": "our DFT code", "known_error": "In our tests on over 100 crystals, our DFT code's and VASP's mean charges of an element differed by 0.01 e in the median, and by about 0.3 e at most, in perchlorates, where our DFT code's match a calculation with all the electrons."}, "notes": ["A Bader charge is not an oxidation state: in a salt it's usually smaller, and in an alloy it also counts how the atoms share the space.", "Our own script averages the atoms' charges, and gives any maximum of the density on a bond between two like atoms of a non-metal or metalloid to those atoms.", "Electrons between the atoms, as in an electride, count as an atom's unless the density has a maximum there.", "The values leave out spin–orbit coupling."], "values": {"mean_charges_e": {"Sr": 1.38, "Ca": 1.29, "Mg": 1.39, "Sn": -2.72}, "mean_basin_volumes_Å3": {"Sr": 22.4, "Ca": 15.3, "Mg": 9.2, "Sn": 57.2}}, "structure": {"cell": {"a": 4.942, "c": 8.063}, "sites": [["Sr", "1a", 0, 0, 0], ["Ca", "1b", 0, 0, 0.5], ["Mg", "2d", "1/3", "2/3", 0.3095], ["Sn", "2d", "1/3", "2/3", 0.7322]], "relaxed_in": "r²SCAN", "starting_structure": "a calculated one from the Alexandria database"}, "ground_state": {"method": "r²SCAN", "program": "our DFT code", "energy_above_hull_meV_per_atom": 51, "magnetic_order": "none"}, "run_times": {"this_property": ["Our DFT code, r²SCAN single point with Bader charges (6 atoms, 600 k-points): 26 s on 4 vCPUs (Intel Xeon)."]}}